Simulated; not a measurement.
{"formula": "TlCuMnS3", "space_group": "P2_1/m", "property": "relaxed structure and formation energy", "method": {"name": "r²SCAN", "program": "our DFT code", "known_error": "On magnetic metals in our tests, it missed measured formation enthalpies by 0.08 eV per atom and volumes by 2% on average. Its competing phases and elements may have used any of our builds. Put on one zero, their energies agreed within 0.13 meV per atom in nine of ten, but about one magnetic run in fifty ended in another state."}, "notes": ["A learned potential took the relaxation's first steps, and DFT finished it. No distortion of lower symmetry was looked for, except any that an order of spins or orbitals brings, so the crystal may be unstable against one.", "The values with spin–orbit coupling rest on a further run, with no atom moved and the spins started along c. All the others leave it out. In our tests on six compounds, our DFT code and VASP differed by 0.01 eV per atom on average in the coupling's effect on the formation energy.", "The hull is built from a list of measured and predicted phases of these elements, in the same method. Most of those were relaxed by a learned potential and then loosely by DFT, which in a few left the potential's cell as it was.", "In our tests the cohesive energies of 22 transition metals missed by 0.4 eV per atom on average, and a compound carries its elements' errors in proportion.", "Without spin–orbit coupling, which lowers free atoms of Tl, Pb, Bi and Po, the cohesive energy is too high.", "The states at the Fermi level are averaged over about 0.1 eV.", "A label such as S1 counts that element's sites, in the structure's order.", "Our list of phases has no other structure of this formula, so none was compared.", "Without a U, r²SCAN can turn an insulating sulfide or selenide with moments into a metal, as r²SCAN did GaV₄S₈ in our tests, though most such metals had no gap in HSE06 either.", "r²SCAN can give a metal moments that are too large, or that the real one lacks, and can choose the wrong order."], "caution": "Some of these results are doubtful; see the notes after them.", "structure": {"cell": {"a": 8.103, "b": 3.605, "c": 9.042, "beta": 112.25}, "sites": [["Tl", "2e", 0.272, 0.25, 0.2412], ["Cu", "2e", 0.4226, 0.25, 0.9016], ["Mn", "2e", 0.822, 0.25, 0.3521], ["S", "2e", 0.3727, 0.25, 0.6356], ["S", "2e", 0.7334, 0.25, 0.0665], ["S", "2e", 0.9719, 0.25, 0.6336]], "relaxed_in": "r²SCAN", "before_relaxation": {"source": "a calculated one from the Alexandria database", "space_group": "P2_1/m", "cell": {"a": 7.856, "b": 3.588, "c": 9.417, "beta": 113.66}, "sites": [["Tl", "2e", 0.2474, 0.25, 0.2147], ["Cu", "2e", 0.4236, 0.25, 0.8962], ["Mn", "2e", 0.8191, 0.25, 0.3474], ["S", "2e", 0.3795, 0.25, 0.6426], ["S", "2e", 0.7471, 0.25, 0.0764], ["S", "2e", 0.9653, 0.25, 0.6215]]}}, "values": {"formation_energy_eV_per_atom": -0.58, "energy_above_hull_meV_per_atom": 38, "cohesive_energy_eV_per_atom": 3.59, "band_gap_eV": 0.0, "states_at_fermi_level_per_eV_per_atom": 0.32, "unenhanced_sommerfeld_coefficient_mJ_per_K2_per_mol_of_atoms": 0.74, "density_g_per_cm3": 5.69, "volume_Å3_per_atom": 20.37, "magnetic_order": "ferromagnetic", "kind_of_order_is_decided_in_this_method": false, "net_moment_μB_per_formula_unit": 3.15, "formation_energy_with_spin_orbit_eV_per_atom": -0.555, "band_gap_with_spin_orbit_eV": 0.0, "states_at_fermi_level_with_spin_orbit_per_eV_per_atom": 0.32, "dimensions_of_bonding": 3, "is_polar": false, "nearest_neighbours_Å": {"Cu–S": 2.28, "Mn–S": 2.37, "Tl–S": 3.18}, "neighbours": {"Tl": "7 S at 3.18 to 3.34 Å and 2 Tl at 3.61 Å", "Cu": "4 S (3 at 2.28 and 1 at 2.39 Å), 2 Cu at 2.51 Å and 2 Mn at 3.00 Å [CuS₄ tetrahedron, angles 104 to 115°]", "Mn": "6 S (1 at 2.37, 1 at 2.40 and 4 at 2.43 Å) and 2 Cu at 3.00 Å [MnS₆ octahedron, angles 83 to 97°]", "S1": "1 Cu at 2.28 Å, 2 Mn at 2.43 Å and 3 Tl (2 at 3.22 and 1 at 3.34 Å)", "S2": "3 Cu (2 at 2.28 and 1 at 2.39 Å), 1 Mn at 2.40 Å and 2 Tl at 3.30 Å", "S3": "3 Mn (1 at 2.37 and 2 at 2.43 Å) and 2 Tl at 3.18 Å"}, "shortest_distances_of_other_pairs_Å": {"Mn–Mn": 3.59, "Tl–Cu": 3.67}, "lowest_mixture_of_other_formulas": [{"formula": "CuMn2S4", "space_group": "Fd-3m", "share_of_atoms": 0.583, "formation_energy_eV_per_atom": -0.788, "structure_is_by_analogy": true}, {"formula": "Tl2S", "space_group": "P3", "share_of_atoms": 0.188, "formation_energy_eV_per_atom": -0.436, "structure_is_from": "the Materials Project"}, {"formula": "TlCu2S3", "space_group": "Cc", "share_of_atoms": 0.125, "formation_energy_eV_per_atom": -0.317, "structure_is_from": "Alexandria"}, {"formula": "TlCu2S2", "space_group": "I4/mmm", "share_of_atoms": 0.104, "formation_energy_eV_per_atom": -0.351, "structure_is_from": "the Materials Project"}], "energy_above_that_mixture_meV_per_atom": 38}, "notes_on_the_results": {"notes": ["Through its 7 S, Tl shares faces with 2 Tl, edges with 2 Tl, 3 Cu and 4 Mn, and corners with 3 Cu and 6 Mn. Through its 4 S, Cu shares edges with 3 Tl, 2 Cu and 2 Mn, and corners with 3 Tl, 2 Cu (Cu–S–Cu 104°) and 1 Mn. Through its 6 S, Mn shares edges with 4 Tl, 2 Cu and 4 Mn, and corners with 6 Tl and 1 Cu.", "The formation energy is relative to hcp Tl, fcc Cu, antiferromagnetic δ-Mn (lower in r²SCAN than its usual form) and orthorhombic S₈.", "The magnetic order is undecided, since the lowest states are too close to rank with confidence."]}, "run_times": {"relaxation_and_ground_state": ["The learned potential PET-OMat, first guess at the structure, which DFT may not use (12 atoms): 11 s on 4 vCPUs (AMD EPYC).", "Our DFT code, r²SCAN single point (12 atoms, 48 k-points, spin-polarised): 49 s on 4 vCPUs (Intel Xeon).", "Our DFT code, r²SCAN single point, 13 runs (spin-polarised, light settings): from 13 s (12 atoms, 144 k-points) to 76 s (48 atoms, 40 k-points) on 16 vCPUs (Intel Xeon), summing to 5.4 min.", "Our DFT code, r²SCAN relaxation, 4 runs (spin-polarised): from 50 s (12 atoms, 384 k-points, 2 steps) to 85 s (24 atoms, 192 k-points, 4 steps) on 16 vCPUs (Intel Xeon), summing to 4.6 min.", "Our DFT code, r²SCAN single point with band energies, 2 runs (12 atoms, 384 k-points, spin-polarised): 35 s (bands at 27 k-points) and 49 s (bands at 261 k-points) on 16 vCPUs (Intel Xeon).", "Our DFT code, r²SCAN single point with density of states (12 atoms, 72 k-points, 576-point k-mesh for the density of states, spin-polarised): 18 s on 16 vCPUs (Intel Xeon).", "Our DFT code, r²SCAN+SOC single point with density of states (12 atoms, 72 k-points, 576-point k-mesh for the density of states): 62 s on 16 vCPUs (Intel Xeon).", "Together these used 3.5 vCPU-hours."]}}